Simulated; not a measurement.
{"defect": "interstitial O", "place": "2.7 Å into the amorphous ZrO₂ from interface 1, amorphous ZrO₂ under amorphous Al₂O₃", "stack": "amorphous ZrO₂ on amorphous Al₂O₃", "series": ["interstitial O in a stack of amorphous ZrO₂ on amorphous Al₂O₃, by its depth at interface 1, amorphous ZrO₂ under amorphous Al₂O₃"], "model": "The clean cell has 250 atoms and is 11.0 × 11.0 Å in the plane. It repeats 12 Å of amorphous ZrO₂ and 11 Å of amorphous Al₂O₃, with no vacuum. The periodic stack has 12 Å of amorphous ZrO₂ and 11 Å of amorphous Al₂O₃, with two abrupt interfaces and no hydrogen. Both glasses were melted and quenched together, with walls to keep their cations from mixing, on the learned potential NEP89, and then annealed on the learned potential PET-MAD, while a restraint kept the layers from polarising along the normal. This one was chosen from 8 that r²SCAN relaxed, by their energies, gaps, built-in fields and odd coordinations. It was made with Hf, of which Zr then replaced all. r²SCAN aged it by keeping whichever of 294 local disturbances lowered it, and relaxed its atoms and its period at a fixed area. The glass rearranged a little on that replacement, with atoms moving by up to 1.3 Å. It is one model of many possible local structures.", "method": "Plane-wave PAW DFT in our DFT code, with waves that fade out about a cutoff of 510 eV and end at 561, the one k-point (¼, ¼, ¼) and 0.01 eV of Gaussian smearing. The meta-GGA r²SCAN and the screened hybrid HSE06 each relaxed all the atoms, at a fixed lattice. The learned potential PET-MAD, which knows no charge, relaxed 78 starts near this site and proposed 32 forms. Rough neutral single points, and then the relaxed states' orbitals, suggested which charges could be stable with the Fermi level between about -0.2 and 5.5 eV on HSE06's scale below. No charge past ±4 was tried, nor past ±2 in a cell that differs from the clean one only by an O atom or an added H. r²SCAN relaxed the likeliest forms, and some that were built by rule, with the charge +2, +1, 0, −1 or −2. In each charge that it held, it also relaxed any new form among the lowest two that another learned potential found from those forms and 32 or more distortions. That search had two rounds, whose starts and forms are counted together, repeats included. The second had more and other distortions, and handed up to twice as many forms to r²SCAN. HSE06 relaxed the lowest of them and further starts, with the charge +2, +1, 0, −1 or −2. Each charge's lowest state was then solved again, in every functional, with a free spin and a search for lower electronic states. A charge counts only if it stays at the defect. Its periodic images are removed by this study's own solution of Komsa and Pasquarello's model, with a Gaussian charge and a fitted dipole between layers of calculated permittivity, lined up at the far atoms. As a check, HSE06 relaxed each state again in a cell of twice the area, without that search. A layer's band edges are calculated apart, in the same functional on a k-mesh, and lined up by the potential at its inner atoms. They are the bulk material's, and lack a thin layer's confinement, though a monolayer's are those of the lone sheet. A crystal's have r²SCAN's shift from spin–orbit coupling, which nothing else has, and a glass's lie in the tails of its bands. No energy has vibrations or temperature.", "known_errors": "Against 10 measured levels of dangling bonds at Si and SiC under SiO₂, HSE06 was 0.58 eV off on average (28% of the gap). That failed our check, as it did no better between like cases than predicting no change. On Si its +1/0 levels were on average 0.31 eV too low (28%), and its 0/−1 levels 0.13 eV too high (12%). On SiC those of a C adatom over a second-layer C, which may not be the measured centre, were 2.01 eV too high (62%). Against 46 measured levels of main-group defects in bulk crystals, placed in the middle of such stacks' channels, HSE06 gave a value for 43, and was 0.13 eV off on average (7% of the gap). That missed our marks, but beat predicting no change between like cases. Against 24 measured levels of transition metals placed likewise, HSE06 was 0.18 eV off on average (13% of the gap). That passed our check. Against 9 measured levels in insulators, which are less surely assigned, HSE06 gave a value for 7, and was 0.54 eV off on average (8% of the insulator's calculated gap), mostly too low. That missed our marks, but beat predicting no change between like cases. Against 36 measured valence offsets at insulators, HSE06 was 0.73 eV off on average (36% of their size), mostly too low. That missed our marks, but beat predicting no change between like cases. HSE06's isotropic hyperfine couplings were a median of 22% from 9 measured ones. That missed our marks, but beat predicting no change between like cases. A 4×4 k-mesh moved r²SCAN's formation energies of seven defects by up to 0.03 eV (about 1%) in a stack on Si that is 12 Å wide, and a Si vacancy's by 0.18 eV (about 5%) in one of 11 Å. The search for forms had one round unless the method says two, and it can miss a lower one, above all in a glass. After one round, a harder search put some charge over 0.1 eV lower in r²SCAN in 18 of 70 random defects, by 0.55 eV on average (19% of those formation energies) and up to 1.3. After two, a third round did so in 8 of 50 others, by 0.47 eV on average (23% of those formation energies) and up to 1.0. A state with fewer than two unpaired electrons had our DFT code's light search for lower electronic states, and its standard one lowered none of 180 such states. In 139 defects, VASP's r²SCAN levels on the same structures differed by 0.02 eV on average (0.8% of the first layer's HSE06 gap).", "notes": ["In HSE06 these atoms have left their sites in the clean stack, by up to 2.0 Å: in charge +2, O50; in charge +1, O50 and O210; in charge −1 and −2, O196. The energies and levels of such a charge include that rearrangement.", "In charge +1 and −1 the atoms ended in different forms in HSE06 and r²SCAN, so part of their difference is one of structure.", "In HSE06's charge −1 the stack has rebonded well beyond the defect, and an atom over 5 Å away has moved by over 1 Å. Its energy and levels include that rearrangement.", "In HSE06's charge 0 the added atom has displaced one of the stack's own, which leaves O210 as the interstitial. ", "In HSE06's charge +2 and +1 the added atom has pushed one of the stack's own over 2 Å away. The place given is the added atom's, and the trap may lie several Å from it.", "In HSE06's charge −1 and −2 the atoms that have moved or rebonded reach nearly or right across the cell, so that form may need its own periodic images. ", "A level within about 1 eV of an edge of amorphous ZrO₂ may be that of a carrier which the glass traps by itself, beside the defect.", "In charge +2 it lies 1.0 Å into the amorphous Al₂O₃ from interface 1, amorphous ZrO₂ under amorphous Al₂O₃.", "In charge +1 it lies 0.7 Å into the amorphous Al₂O₃ from interface 1, amorphous ZrO₂ under amorphous Al₂O₃.", "In charge −1 it lies 1.4 Å into the amorphous Al₂O₃ from interface 1, amorphous ZrO₂ under amorphous Al₂O₃.", "In charge −2 it lies 1.7 Å into the amorphous Al₂O₃ from interface 1, amorphous ZrO₂ under amorphous Al₂O₃.", "In the cell of twice the area, the stack rearranged far from the defect in charge +2 and 0, so that gives no check."], "conventions": "Edges, levels and orbitals count from each functional's own valence edge of amorphous ZrO₂, where that layer comes nearest to the defect. A formation energy has the Fermi level there, and exchanges atoms with O₂ molecules. Atoms keep their numbers in the clean stack. The near atoms' places count from the defect's centre, with z across the layers. Each is at its periodic image nearest that, so a bond may cross the cell's edge. An IAO charge is an atom's charge in our DFT code's intrinsic atomic orbitals. A distortion includes any shift of whole layers against each other, which so small a cell can exaggerate.", "band_edges_eV": {"HSE06": {"amorphous ZrO₂": {"valence": 0.0, "conduction": 5.06}, "amorphous Al₂O₃": {"valence": -0.05, "conduction": 5.39}}, "HISS": {"amorphous ZrO₂": {"valence": 0.0, "conduction": 5.85}, "amorphous Al₂O₃": {"valence": -0.12, "conduction": 6.39}}, "TASK": {"amorphous ZrO₂": {"valence": 0.0, "conduction": 4.67}, "amorphous Al₂O₃": {"valence": 0.02, "conduction": 6.14}}, "r²SCAN": {"amorphous ZrO₂": {"valence": 0.0, "conduction": 3.99}, "amorphous Al₂O₃": {"valence": 0.04, "conduction": 4.41}}}, "lowest held charges as the Fermi level rises through the gap of amorphous ZrO₂": {"HSE06": ["+2", "+1", "0", "−2"], "HISS": ["+2", "+1", "0", "−2"], "TASK": ["+1", "0", "−1", "−2"], "r²SCAN": ["+1", "0", "−2"]}, "charge_transition_levels": [{"charges": "+2/+1", "eV": {"HSE06": 0.41, "HISS": 0.73, "TASK": -0.23}, "against amorphous ZrO₂": {"in the gap": ["HSE06", "HISS"], "under the valence edge": ["TASK"]}, "in_HSE06": {"both_charges_can_be_the_lowest": true, "note": "The two charges differ in their bonds, so the distortion and any relaxation energy include that rebonding, which may have a barrier.", "from the edges of amorphous ZrO₂, eV": {"over_valence": 0.41, "under_conduction": 4.66}, "from the edges of amorphous Al₂O₃, eV": {"over_valence": 0.45, "under_conduction": 4.98}, "at the fixed atoms of charge +2": {"vertical_level_eV": 4.97, "relaxation_energy_eV": 4.56}}}, {"charges": "+1/0", "eV": {"HSE06": 1.04, "HISS": 1.47, "TASK": 0.5, "r²SCAN": 0.28}, "against amorphous ZrO₂": {"in the gap": ["HSE06", "HISS", "TASK", "r²SCAN"]}, "in_HSE06": {"both_charges_can_be_the_lowest": true, "note": "The two charges differ in their bonds, so the distortion and any relaxation energy include that rebonding, which may have a barrier.", "from the edges of amorphous ZrO₂, eV": {"over_valence": 1.04, "under_conduction": 4.02}, "from the edges of amorphous Al₂O₃, eV": {"over_valence": 1.09, "under_conduction": 4.35}, "at the fixed atoms of charge +1": {"vertical_level_eV": 3.57, "relaxation_energy_eV": 2.53}}}, {"charges": "0/−1", "eV": {"HSE06": 2.12, "HISS": 2.89, "TASK": 0.82, "r²SCAN": 1.25}, "against amorphous ZrO₂": {"in the gap": ["HSE06", "HISS", "TASK", "r²SCAN"]}, "in_HSE06": {"both_charges_can_be_the_lowest": false, "note": "The two charges differ in their bonds, so the distortion and any relaxation energy include that rebonding, which may have a barrier.", "from the edges of amorphous ZrO₂, eV": {"over_valence": 2.12, "under_conduction": 2.94}, "from the edges of amorphous Al₂O₃, eV": {"over_valence": 2.17, "under_conduction": 3.27}}}, {"charges": "0/−2", "eV": {"HSE06": 1.76, "HISS": 2.33, "TASK": 0.84, "r²SCAN": 0.99}, "against amorphous ZrO₂": {"in the gap": ["HSE06", "HISS", "TASK", "r²SCAN"]}, "in_HSE06": {"both_charges_can_be_the_lowest": true, "note": "The two charges differ in their bonds, so the distortion and any relaxation energy include that rebonding, which may have a barrier.", "from the edges of amorphous ZrO₂, eV": {"over_valence": 1.76, "under_conduction": 3.3}, "from the edges of amorphous Al₂O₃, eV": {"over_valence": 1.81, "under_conduction": 3.63}}}, {"charges": "−1/−2", "eV": {"HSE06": 1.4, "HISS": 1.77, "TASK": 0.87, "r²SCAN": 0.72}, "against amorphous ZrO₂": {"in the gap": ["HSE06", "HISS", "TASK", "r²SCAN"]}, "in_HSE06": {"both_charges_can_be_the_lowest": false, "mass_weighted_distortion_angstrom_root_u": 12.4, "note": "The two charges differ in their bonds, so the distortion and any relaxation energy include that rebonding, which may have a barrier.", "note_on_the_distortion": "Its largest move is O52's, about 9 Å from the defect, and may be a rearrangement of the stack's own. The atoms within 5 Å of the defect give 4.8 Å√u.", "from the edges of amorphous ZrO₂, eV": {"over_valence": 1.4, "under_conduction": 3.66}, "from the edges of amorphous Al₂O₃, eV": {"over_valence": 1.45, "under_conduction": 3.99}, "at the fixed atoms of charge −1": {"vertical_level_eV": 3.54, "relaxation_energy_eV": 2.14}}}], "U = E(q+1) + E(q−1) − 2E(q), in eV, by q": {"+1": {"HSE06": 0.63, "HISS": 0.74, "TASK": 0.73}, "0": {"HSE06": 1.08, "HISS": 1.42, "TASK": 0.32, "r²SCAN": 0.98}, "−1": {"HSE06": -0.72, "HISS": -1.12, "TASK": 0.05}}, "charge_states": [{"charge": "+2", "in_HSE06": {"net_spin_moment_mu_B": 0, "atoms": [{"atom": "O251", "bonds_angstrom": {"O210": 1.364, "Al172": 1.897}, "bond_angles_degrees": [111.8], "iao_charge": -0.41}, {"atom": "Zr12", "bonds_angstrom": {"O53": 2.074, "O104": 2.086, "O64": 2.119, "O54": 2.194, "O50": 2.214, "O93": 2.223, "O48": 2.239}, "iao_charge": 1.62, "iao_charge_in_the_clean_stack": 1.6}, {"atom": "O210", "bonds_angstrom": {"O251": 1.364, "O242": 1.476, "Zr2": 2.774}, "bond_angles_degrees": [109.4, 123.3, 126.7], "iao_charge": -0.01, "iao_charge_in_the_clean_stack": -0.76}, {"atom": "Zr15", "bonds_angstrom": {"O103": 1.955, "O44": 2.0, "O179": 2.012, "O221": 2.081, "O226": 2.221}, "iao_charge": 1.62, "iao_charge_in_the_clean_stack": 1.63}, {"atom": "O50", "bonds_angstrom": {"Zr2": 2.003, "Zr17": 2.121, "Zr12": 2.214}, "bond_angles_degrees": [100.5, 119.4, 138.3], "iao_charge": -0.78, "iao_charge_in_the_clean_stack": -0.82}, {"atom": "O66", "bonds_angstrom": {"Al158": 1.766, "Zr29": 2.107, "Zr13": 2.249}, "bond_angles_degrees": [104.5, 113.1, 120.2], "iao_charge": -0.88, "iao_charge_in_the_clean_stack": -0.89}, {"atom": "Zr17", "bonds_angstrom": {"O197": 2.02, "O201": 2.032, "O85": 2.092, "O50": 2.121, "O81": 2.201, "O93": 2.447}, "iao_charge": 1.73, "iao_charge_in_the_clean_stack": 1.7}, {"atom": "Zr36", "bonds_angstrom": {"O47": 2.046, "O51": 2.059, "O89": 2.083, "O184": 2.096, "O175": 2.107, "O75": 2.222}, "iao_charge": 1.61, "iao_charge_in_the_clean_stack": 1.62}], "new_bonds_angstrom": {"Zr9–O237": 2.23, "Zr12–O50": 2.21, "Zr40–O111": 2.68, "Al169–O196": 2.13, "Al172–O251": 1.9, "O210–O242": 1.48, "O210–O251": 1.36}, "broken_bonds_angstrom": {"Zr12–O210": 3.62, "Zr15–O50": 3.8, "Zr15–O66": 3.04, "Zr17–O210": 4.23, "Zr36–O237": 3.2, "Zr40–O50": 4.04, "O86–Al161": 2.73}, "largest_move_of_a_host_atom_angstrom": {"within 5 Å": 2.29, "beyond": 0.68}, "included_correction_for_periodic_images_eV": 0.14, "near_atoms_angstrom": {"O50": [-0.19, -0.49, -0.52], "Zr17": [-2.15, -0.09, 0.17], "O251": [1.25, 1.13, 1.54], "O210": [1.94, -0.01, 1.23], "Zr12": [0.7, 0.8, -2.08], "Zr2": [1.12, -2.01, -0.51], "O93": [-1.45, 1.26, -1.75], "O81": [-1.51, 1.28, 1.76], "O48": [2.26, -0.68, -1.45], "O100": [-0.12, -1.0, 2.62], "Al172": [-0.07, 0.81, 2.86], "O64": [2.18, 1.8, -0.95], "O221": [-0.47, -3.08, 0.48], "O117": [0.01, 3.32, 0.03], "O201": [-2.53, -1.64, 1.43], "O104": [0.12, -0.47, -3.63], "Al148": [-1.04, 3.18, 1.5], "O85": [-3.35, -0.66, -1.45], "O226": [0.4, -3.06, -2.11], "O242": [3.3, 0.07, 1.78], "O53": [0.36, 2.77, -2.63], "O197": [-3.75, 0.99, 0.76], "O196": [0.16, 2.92, 2.83], "O54": [2.22, 1.11, -3.64], "Zr15": [-1.32, -4.07, -1.14], "Al158": [-3.86, -2.85, 1.33], "O47": [-2.55, -1.13, -4.21], "O179": [-1.96, -3.64, -3.01], "O66": [-4.1, -3.07, -0.4], "O103": [-0.32, 5.36, -1.72], "Zr29": [-5.21, -1.66, -1.51], "O44": [-2.8, -5.39, -0.91], "O89": [-1.89, -3.34, -5.49], "Zr36": [-3.47, -2.02, -5.81], "Zr13": [-5.04, -5.05, -0.91], "O51": [-4.34, -3.71, -5.03], "O175": [-3.65, -0.12, -6.71], "O184": [-2.41, -2.08, -7.62], "O75": [-5.15, -2.22, -7.24]}}}, {"charge": "+1", "formation_energy_eV": {"HSE06": -0.12, "HISS": -0.66, "r²SCAN": 0.55}, "in_HSE06": {"net_spin_moment_mu_B": 1, "atoms": [{"atom": "O251", "bonds_angstrom": {"O210": 1.29, "Al172": 1.946}, "bond_angles_degrees": [109.6], "iao_charge": -0.2}, {"atom": "O210", "bonds_angstrom": {"O251": 1.29, "Zr2": 2.222}, "bond_angles_degrees": [117.7], "iao_charge": -0.19, "iao_charge_in_the_clean_stack": -0.76}, {"atom": "Zr12", "bonds_angstrom": {"O104": 2.108, "O53": 2.125, "O64": 2.155, "O54": 2.184, "O48": 2.184, "O50": 2.189, "O93": 2.199}, "iao_charge": 1.63, "iao_charge_in_the_clean_stack": 1.6}, {"atom": "Zr15", "bonds_angstrom": {"O103": 1.99, "O179": 2.004, "O44": 2.012, "O221": 2.097, "O226": 2.226, "O66": 2.795}, "iao_charge": 1.63, "iao_charge_in_the_clean_stack": 1.63}, {"atom": "O50", "bonds_angstrom": {"Zr2": 2.081, "Zr17": 2.101, "Zr12": 2.189}, "bond_angles_degrees": [99.7, 123.7, 135.4], "iao_charge": -0.81, "iao_charge_in_the_clean_stack": -0.82}, {"atom": "Zr17", "bonds_angstrom": {"O201": 2.008, "O197": 2.022, "O85": 2.069, "O50": 2.101, "O81": 2.257, "O93": 2.67}, "iao_charge": 1.72, "iao_charge_in_the_clean_stack": 1.7}, {"atom": "Zr36", "bonds_angstrom": {"O47": 2.041, "O51": 2.066, "O89": 2.089, "O184": 2.104, "O175": 2.105, "O75": 2.242}, "iao_charge": 1.61, "iao_charge_in_the_clean_stack": 1.62}, {"atom": "O237", "bonds_angstrom": {"Zr29": 2.113, "Zr9": 2.261, "Zr14": 2.268}, "bond_angles_degrees": [99.3, 104.3, 136.5], "iao_charge": -0.88, "iao_charge_in_the_clean_stack": -0.89}], "new_bonds_angstrom": {"Zr9–O237": 2.26, "Zr12–O50": 2.19, "Al172–O251": 1.95, "O210–O251": 1.29}, "broken_bonds_angstrom": {"Zr12–O210": 3.77, "Zr15–O50": 3.59, "Zr17–O210": 3.74, "Zr36–O237": 3.05, "Zr40–O50": 3.75, "O86–Al161": 2.72}, "largest_move_of_a_host_atom_angstrom": {"within 5 Å": 2.07, "beyond": 0.54}, "hirshfeld_spins": {"O251": 0.45, "O210": 0.43}, "hyperfine_couplings_MHz": [{"atom": "O251", "isotope": "O-17", "isotropic": -45.5, "principal_values": [-218.5, 39.4, 42.5]}, {"atom": "O210", "isotope": "O-17", "isotropic": -50.8, "principal_values": [-217.1, 30.3, 34.2]}, {"atom": "O81", "isotope": "O-17", "isotropic": -5.5, "principal_values": [-10.8, -2.9, -2.8]}, {"atom": "Al172", "isotope": "Al-27", "isotropic": -5.5, "principal_values": [-7.4, -7.0, -2.1]}], "localised_orbitals": [{"eV": 2.88, "spin": "down", "filling": 0.0, "share_on_the_near_atoms": 0.95, "largest_shares": {"O251": 0.43, "O210": 0.4}}], "included_correction_for_periodic_images_eV": 0.02, "near_atoms_angstrom": {"O50": [-0.32, -0.62, -0.72], "O251": [0.89, 0.42, 1.29], "O210": [1.35, -0.78, 1.35], "Zr17": [-2.16, -0.16, 0.2], "Zr12": [0.75, 0.76, -2.03], "Zr2": [1.15, -2.06, -0.45], "O93": [-1.36, 1.36, -1.83], "O48": [2.25, -0.67, -1.34], "O81": [-1.55, 1.28, 1.82], "O64": [2.2, 1.74, -0.76], "Al172": [-0.08, 0.84, 2.92], "O100": [-0.44, -0.99, 2.95], "O221": [-0.49, -3.08, 0.52], "O201": [-2.58, -1.69, 1.44], "O117": [0.02, 3.43, -0.04], "Al148": [-0.94, 3.1, 1.44], "O196": [0.45, 2.64, 2.48], "O85": [-3.28, -0.64, -1.47], "O104": [0.17, -0.47, -3.63], "O226": [0.39, -3.06, -2.14], "O53": [0.56, 2.82, -2.52], "O197": [-3.75, 0.95, 0.75], "O54": [2.26, 1.08, -3.58], "Zr15": [-1.35, -4.03, -1.14], "O47": [-2.51, -1.12, -4.2], "O66": [-3.93, -3.17, -0.48], "O179": [-2.0, -3.62, -2.99], "Zr29": [-5.11, -1.7, -1.6], "O103": [-0.3, 5.42, -1.81], "Zr9": [4.31, 0.34, -3.89], "O44": [-2.67, 5.47, -0.93], "O89": [-1.86, -3.33, -5.47], "O237": [5.4, -1.63, -3.66], "Zr36": [-3.45, -2.01, -5.78], "Zr14": [4.92, -3.82, -4.0], "O175": [-3.64, -0.13, -6.7], "O51": [-4.3, -3.75, -5.08], "O184": [-2.39, -2.07, -7.6], "O75": [-5.15, -2.19, -7.23]}}, "change of HSE06's formation energy in a cell of twice the area, eV": 0.03, "higher_forms_without_the_electronic_search": {"HSE06": [{"eV_higher": 0.15, "net_spin_moment_mu_B": 1, "new_bonds_angstrom": {"Al172–O251": 2.07, "O210–O251": 1.3}}], "r²SCAN": [{"eV_higher": 0.04, "net_spin_moment_mu_B": 1, "new_bonds_angstrom": {"Zr12–O50": 2.2, "Zr22–O53": 2.55, "Zr40–O111": 2.67, "Al172–O251": 1.95, "O210–O251": 1.32}, "broken_bonds_angstrom": {"Zr12–O210": 3.77, "Zr15–O50": 3.59, "Zr17–O210": 3.72, "Zr40–O50": 3.73}}]}}, {"charge": "0", "formation_energy_eV": {"HSE06": 0.92, "HISS": 0.81, "r²SCAN": 0.83}, "in_HSE06": {"net_spin_moment_mu_B": 0, "atoms": [{"atom": "O251", "bonds_angstrom": {"Zr2": 2.075, "Zr17": 2.118, "Zr12": 2.246}, "bond_angles_degrees": [92.8, 111.8, 112.6], "iao_charge": -0.79}, {"atom": "Zr15", "bonds_angstrom": {"O103": 2.024, "O44": 2.036, "O179": 2.046, "O221": 2.11, "O226": 2.162, "O50": 2.186}, "iao_charge": 1.61, "iao_charge_in_the_clean_stack": 1.63}, {"atom": "O66", "bonds_angstrom": {"Al158": 1.775, "Zr29": 2.14, "Zr13": 2.209}, "bond_angles_degrees": [103.3, 113.1, 122.5], "iao_charge": -0.88, "iao_charge_in_the_clean_stack": -0.89}, {"atom": "Zr40", "bonds_angstrom": {"O90": 2.032, "O104": 2.06, "O47": 2.132, "O89": 2.149, "O179": 2.201, "O210": 2.222, "O111": 2.692, "O226": 2.826}, "iao_charge": 1.64, "iao_charge_in_the_clean_stack": 1.64}, {"atom": "O50", "bonds_angstrom": {"O210": 1.411, "Zr15": 2.186, "Zr17": 2.214, "Zr2": 2.295}, "bond_angles_degrees": [85.0, 87.9, 98.3, 100.8, 115.0, 146.3], "iao_charge": -0.4, "iao_charge_in_the_clean_stack": -0.82}], "new_bonds_angstrom": {"Zr2–O251": 2.07, "Zr12–O251": 2.25, "Zr17–O251": 2.12, "Zr40–O111": 2.69, "Zr40–O210": 2.22, "O50–O210": 1.41}, "broken_bonds_angstrom": {"Zr15–O66": 3.11, "Zr40–O50": 3.2}, "largest_move_of_a_host_atom_angstrom": {"within 5 Å": 2.47, "beyond": 0.26}, "included_correction_for_periodic_images_eV": 0.0, "near_atoms_angstrom": {"O251": [0.0, 0.0, 0.0], "Zr2": [0.87, -1.86, -0.3], "Zr17": [-2.11, -0.14, 0.17], "Zr12": [0.66, 0.75, -2.01], "O50": [-1.32, -1.87, -0.97], "O210": [-0.85, -1.17, -2.1], "O48": [2.12, -0.68, -1.32], "O93": [-1.42, 1.36, -1.73], "O81": [-1.56, 1.28, 1.9], "O100": [-0.07, -1.01, 2.59], "O64": [2.16, 1.75, -0.82], "Al172": [-0.06, 0.82, 2.91], "O201": [-2.51, -1.69, 1.5], "O196": [0.58, 2.46, 2.31], "O221": [-0.39, -3.34, 0.72], "O117": [0.01, 3.49, -0.03], "Al148": [-0.93, 3.06, 1.42], "O226": [0.65, -3.19, -1.85], "O104": [0.22, -0.31, -3.82], "Zr15": [-1.19, -4.04, -1.1], "Zr40": [-0.7, -2.13, -4.1], "Al158": [-3.85, -2.9, 1.34], "O47": [-2.52, -1.04, -4.22], "O179": [-1.86, -3.64, -2.99], "O66": [-4.08, -3.13, -0.4], "Zr29": [-5.15, -1.73, -1.62], "O103": [-0.22, 5.36, -1.89], "O90": [0.6, -3.31, -5.12], "O44": [-2.61, -5.48, -0.88], "O111": [-0.11, -0.84, -6.38], "O89": [-1.97, -3.24, -5.43], "Zr13": [-5.02, -5.06, -0.91]}}, "higher_forms_without_the_electronic_search": {"HSE06": [{"eV_higher": 0.18, "net_spin_moment_mu_B": 0, "new_bonds_angstrom": {"Zr2–O251": 2.25, "Zr24–O251": 2.47, "O210–O251": 1.44}}], "r²SCAN": [{"eV_higher": 0.03, "net_spin_moment_mu_B": 0, "new_bonds_angstrom": {"Zr2–O251": 2.29, "Zr24–O251": 2.41, "O210–O251": 1.47}}, {"eV_higher": 0.08, "net_spin_moment_mu_B": 0, "new_bonds_angstrom": {"Zr12–O251": 2.2, "Zr17–O251": 2.16, "Zr22–O53": 2.44, "O210–O251": 1.46}, "broken_bonds_angstrom": {"Zr12–O210": 3.26, "Zr17–O93": 3.11}}, {"eV_higher": 0.2, "net_spin_moment_mu_B": 0, "new_bonds_angstrom": {"Zr2–O251": 2.06, "Zr12–O251": 2.2, "Zr17–O251": 2.12, "Al123–O210": 1.93, "O201–O210": 1.49}, "broken_bonds_angstrom": {"Zr2–O210": 3.45, "Zr12–O210": 5.11, "Zr17–O201": 2.85, "Al123–O201": 2.9}}, {"eV_higher": 0.43, "net_spin_moment_mu_B": 0, "new_bonds_angstrom": {"Al168–O251": 1.91, "Al172–O251": 1.85, "O196–O251": 1.52}, "broken_bonds_angstrom": {"Al172–O196": 2.57}}, {"eV_higher": 0.77, "net_spin_moment_mu_B": 2, "new_bonds_angstrom": {"O115–Al126": 2.09, "O119–Al149": 2.05, "Al168–O251": 1.83, "Al169–O196": 1.96, "Al172–O251": 1.78}, "broken_bonds_angstrom": {"O116–Al123": 2.56, "Al172–O196": 2.67}}, {"eV_higher": 0.81, "net_spin_moment_mu_B": 0, "new_bonds_angstrom": {"Zr12–O251": 2.6, "Zr22–O53": 2.6, "Zr22–O251": 2.29, "O117–O251": 1.5, "Al148–O251": 1.91}}]}}, {"charge": "−1", "formation_energy_eV": {"HSE06": 3.04, "HISS": 3.7, "r²SCAN": 2.08}, "in_HSE06": {"net_spin_moment_mu_B": 1, "atoms": [{"atom": "O251", "bonds_angstrom": {"Al172": 1.816, "Al168": 1.827}, "bond_angles_degrees": [126.5], "iao_charge": -0.65}, {"atom": "O196", "bonds_angstrom": {"Al148": 1.833, "Al168": 1.895, "Zr22": 2.266}, "bond_angles_degrees": [90.1, 98.1, 138.7], "iao_charge": -0.73, "iao_charge_in_the_clean_stack": -0.9}, {"atom": "Zr2", "bonds_angstrom": {"O48": 1.963, "O226": 2.015, "O210": 2.048, "O247": 2.049, "O221": 2.154}, "iao_charge": 1.63, "iao_charge_in_the_clean_stack": 1.62}, {"atom": "O50", "bonds_angstrom": {"Zr15": 2.08, "Zr17": 2.118, "Zr40": 2.218}, "bond_angles_degrees": [97.2, 109.1, 152.7], "iao_charge": -0.82, "iao_charge_in_the_clean_stack": -0.82}, {"atom": "Zr6", "bonds_angstrom": {"O90": 2.014, "O57": 2.074, "O77": 2.123, "O194": 2.126, "O213": 2.15, "O43": 2.364}, "iao_charge": 1.61, "iao_charge_in_the_clean_stack": 1.59}, {"atom": "O234", "bonds_angstrom": {"Zr21": 2.02, "Zr14": 2.087, "Zr19": 2.506}, "bond_angles_degrees": [93.6, 103.9, 132.9], "iao_charge": -0.81, "iao_charge_in_the_clean_stack": -0.82}, {"atom": "Zr7", "bonds_angstrom": {"O249": 2.03, "O84": 2.04, "O102": 2.053, "O193": 2.145, "O207": 2.155, "O109": 2.244}, "iao_charge": 1.55, "iao_charge_in_the_clean_stack": 1.57}, {"atom": "O52", "bonds_angstrom": {"Zr5": 2.06, "Zr9": 2.079, "Zr16": 2.419, "Zr36": 2.484}, "bond_angles_degrees": [93.4, 98.0, 103.5, 104.8, 121.2, 137.8], "iao_charge": -0.81, "iao_charge_in_the_clean_stack": -0.8}], "new_bonds_angstrom": {"Zr12–O117": 2.63, "Zr17–O66": 2.22, "Zr19–O234": 2.51, "Zr22–O196": 2.27, "Zr36–O52": 2.48, "Zr39–O85": 2.68, "O74–Al132": 2.11, "O115–Al126": 2.15, "Al124–O245": 2.0, "Al133–O232": 2.1, "Al168–O251": 1.83, "Al172–O251": 1.82}, "broken_bonds_angstrom": {"Zr2–O50": 3.04, "Zr6–O234": 2.84, "Zr7–O52": 3.49, "Zr13–O66": 3.41, "Zr15–O66": 3.01, "Zr17–O81": 3.54, "Zr27–O44": 3.3, "Zr36–O184": 3.12, "Zr39–O83": 3.32, "Al159–O245": 2.78, "Al172–O196": 3.33}, "largest_move_of_a_host_atom_angstrom": {"within 5 Å": 1.64, "beyond": 1.23}, "hirshfeld_spins": {"O251": 0.55, "O196": 0.37}, "hyperfine_couplings_MHz": [{"atom": "O251", "isotope": "O-17", "isotropic": -58.1, "principal_values": [-252.8, 38.2, 40.1]}, {"atom": "O196", "isotope": "O-17", "isotropic": -37.9, "principal_values": [-169.4, 27.2, 28.5]}, {"atom": "Al172", "isotope": "Al-27", "isotropic": -17.7, "principal_values": [-19.1, -18.5, -15.5]}, {"atom": "O96", "isotope": "O-17", "isotropic": -4.6, "principal_values": [-14.4, 0.2, 0.3]}], "localised_orbitals": [{"eV": 2.91, "spin": "down", "filling": 0.0, "share_on_the_near_atoms": 0.96, "largest_shares": {"O251": 0.52, "O196": 0.34}}], "included_correction_for_periodic_images_eV": 0.04, "near_atoms_angstrom": {"O210": [-0.31, -0.38, -0.25], "Zr12": [0.9, -1.89], "Zr2": [0.91, -2.01, -0.41], "O48": [1.99, -0.61, -1.27], "Zr17": [-2.37, -0.77, -0.07], "O93": [-1.62, 1.26, -1.79], "O100": [0.01, -0.93, 2.63], "O117": [-0.1, 2.93, -0.33], "O64": [2.19, 1.85, -0.88], "O81": [-1.23, 1.78, 2.09], "Al172": [0.19, 0.94, 2.86], "O251": [1.4, 1.98, 2.01], "O50": [-1.82, -1.96, -1.74], "O221": [-0.65, -3.09, 0.6], "O201": [-2.52, -1.8, 1.81], "Al148": [-0.93, 3.36, 1.24], "O247": [2.44, -2.68, 0.78], "O226": [0.4, -3.18, -1.97], "Zr22": [1.78, 3.71, -0.22], "Zr15": [-1.59, -3.93, -1.11], "O196": [0.7, 4.03, 1.74], "Zr40": [-1.09, -2.24, -3.81], "Al168": [2.24, 3.46, 2.69], "Zr9": [4.06, -3.97], "O213": [2.7, -4.01, -3.47], "O90": [0.35, -3.2, -5.06], "O77": [1.13, 5.11, -4.35], "Zr36": [-4.13, -1.93, -5.35], "Zr6": [1.98, -4.3, -5.48], "Zr19": [-5.33, 3.54, -3.42], "Zr14": [4.76, -3.98, -3.92], "O249": [2.55, 0.47, -7.01], "O194": [3.76, -3.15, -5.67], "Zr16": [-4.21, 1.57, -6.02], "O52": [5.15, -0.16, -5.6], "Zr5": [3.77, -1.24, -6.67], "O234": [4.24, 5.16, -4.7], "O57": [0.7, -5.17, -6.85], "Zr21": [4.61, 4.26, -6.48], "O84": [5.19, 2.32, -7.07], "Zr7": [3.7, 1.59, -8.26], "O43": [3.32, -5.21, -7.21], "O207": [4.83, -0.24, -8.42], "O102": [3.4, 3.52, -8.89], "O193": [2.71, 0.6, -9.88], "O109": [4.96, 1.79, -10.1]}}, "higher_forms_without_the_electronic_search": {"HSE06": [{"eV_higher": 0.21, "net_spin_moment_mu_B": 1, "new_bonds_angstrom": {"O115–Al126": 2.24, "Al168–O251": 1.84, "Al169–O196": 1.97, "Al172–O251": 1.79}, "broken_bonds_angstrom": {"Al172–O196": 2.64}}], "r²SCAN": [{"eV_higher": 0.31, "net_spin_moment_mu_B": 1, "new_bonds_angstrom": {"Zr2–O251": 2.25, "Zr24–O251": 2.14}, "broken_bonds_angstrom": {"Zr2–O50": 2.9}}]}}, {"charge": "−2", "formation_energy_eV": {"HSE06": 4.45, "HISS": 5.47, "r²SCAN": 2.81}, "in_HSE06": {"net_spin_moment_mu_B": 0, "atoms": [{"atom": "O251", "bonds_angstrom": {"Al172": 1.751, "Al168": 1.8, "Al162": 1.932}, "bond_angles_degrees": [97.1, 104.8, 129.0], "iao_charge": -0.93}, {"atom": "Zr2", "bonds_angstrom": {"O48": 1.963, "O226": 2.03, "O247": 2.048, "O210": 2.058, "O221": 2.139}, "iao_charge": 1.63, "iao_charge_in_the_clean_stack": 1.62}, {"atom": "O50", "bonds_angstrom": {"Zr15": 2.066, "Zr17": 2.125, "Zr40": 2.234}, "bond_angles_degrees": [97.1, 110.4, 151.7], "iao_charge": -0.82, "iao_charge_in_the_clean_stack": -0.82}, {"atom": "Zr13", "bonds_angstrom": {"O83": 1.928, "O88": 2.059, "O74": 2.1, "O118": 2.105, "O44": 2.161, "O216": 2.273}, "iao_charge": 1.62, "iao_charge_in_the_clean_stack": 1.67}, {"atom": "O66", "bonds_angstrom": {"Al158": 1.778, "Zr29": 2.09, "Zr17": 2.238}, "bond_angles_degrees": [97.9, 104.1, 134.0], "iao_charge": -0.86, "iao_charge_in_the_clean_stack": -0.89}, {"atom": "Zr17", "bonds_angstrom": {"O197": 2.083, "O210": 2.096, "O201": 2.111, "O50": 2.125, "O85": 2.135, "O66": 2.238, "O93": 2.745}, "iao_charge": 1.66, "iao_charge_in_the_clean_stack": 1.7}, {"atom": "O81", "bonds_angstrom": {"Al148": 1.811, "Al172": 1.816, "Al127": 1.891}, "bond_angles_degrees": [115.4, 117.4, 122.8], "iao_charge": -0.9, "iao_charge_in_the_clean_stack": -0.88}, {"atom": "Zr27", "bonds_angstrom": {"O53": 2.052, "O215": 2.064, "O103": 2.129, "O110": 2.169, "O117": 2.183, "O93": 2.207, "O192": 2.382}, "iao_charge": 1.61, "iao_charge_in_the_clean_stack": 1.65}], "new_bonds_angstrom": {"Zr12–O117": 2.42, "Zr17–O66": 2.24, "Zr22–O196": 2.13, "Zr39–O85": 2.82, "O74–Al132": 2.24, "O115–Al126": 2.09, "O119–Al149": 2.09, "Al162–O251": 1.93, "Al168–O251": 1.8, "Al172–O251": 1.75}, "broken_bonds_angstrom": {"Zr2–O50": 3.0, "Zr13–O66": 3.35, "Zr17–O81": 3.56, "Zr27–O44": 3.23, "Zr39–O83": 3.25, "Al172–O196": 3.48}, "largest_move_of_a_host_atom_angstrom": {"within 5 Å": 1.74, "beyond": 0.75}, "included_correction_for_periodic_images_eV": 0.21, "near_atoms_angstrom": {"O210": [-0.23, -0.4, -0.22], "Zr12": [0.62, 0.89, -1.8], "Zr2": [1.0, -2.04, -0.38], "Zr17": [-2.29, -0.77, -0.1], "O48": [2.08, -0.63, -1.23], "O93": [-1.54, 1.2, -1.85], "O117": [0.01, 2.73, -0.35], "O100": [0.08, -0.93, 2.66], "O81": [-1.17, 1.77, 2.12], "Al172": [0.22, 0.91, 2.92], "O64": [2.31, 1.84, -0.86], "O50": [-1.68, -2.01, -1.72], "O221": [-0.54, -3.12, 0.63], "O251": [1.65, 1.73, 2.32], "O197": [-3.17, 0.81, 0.93], "O201": [-2.43, -1.75, 1.77], "Al148": [-0.8, 3.31, 1.24], "O226": [0.51, -3.2, -1.97], "O247": [2.57, -2.71, 0.77], "O53": [0.22, 2.66, -2.87], "O85": [-3.8, -0.14, -1.46], "Zr27": [-1.41, 3.4, -1.87], "O110": [-2.29, 3.46, 0.1], "Al127": [-2.96, 1.58, 2.7], "Zr15": [-1.48, -3.97, -1.09], "O196": [0.8, 4.08, 1.59], "Zr40": [-0.86, -2.29, -3.77], "O66": [-3.83, -2.39, -0.21], "Al162": [3.13, 0.84, 3.19], "Al168": [2.2, 3.42, 2.62], "O192": [-3.67, 2.7, -2.06], "Al158": [-3.89, -2.79, 1.52], "O103": [-0.43, 5.26, -1.51], "Zr29": [-5.23, -1.66, -1.58], "O215": [-1.98, 4.1, -3.73], "O44": [-3.1, -5.1, -0.72], "O74": [-4.66, 4.26, 0.44], "O118": [5.15, -3.57, -1.99], "O83": [4.84, 4.15, -1.73], "O88": [4.73, -4.61, 0.63], "Zr13": [-5.23, -5.32, -1.0], "O216": [-4.56, 5.49, -3.16]}}, "higher_forms_without_the_electronic_search": {"r²SCAN": [{"eV_higher": 0.26, "net_spin_moment_mu_B": 0, "new_bonds_angstrom": {"O115–Al126": 2.09, "O119–Al149": 2.0, "Al162–O251": 1.91, "Al168–O251": 1.83, "Al169–O196": 1.85, "Al172–O251": 1.75}, "broken_bonds_angstrom": {"O96–Al172": 2.62, "Al172–O196": 2.58}}, {"eV_higher": 1.24, "net_spin_moment_mu_B": 0, "new_bonds_angstrom": {"Zr24–O251": 2.17, "O115–Al126": 2.15, "Al162–O251": 1.94, "Al172–O251": 2.01}}]}}], "to_add_to_HSE06's_formation_energies_eV": {"with O from amorphous ZrO₂ that is in equilibrium with the element Zr": 5.16}, "charges_tried_and_not_held": {"r²SCAN": {"+2": "a hole lay in the stack's own filled states, wholly or in part"}}, "agreement_of_the_functionals": {"formation_energies_of_one_sign": "4 of 5"}, "run_times": ["r²SCAN relaxation in our DFT code, 33 runs (250 to 251 atoms): 46 to 930 s each on 16 vCPUs (AMD EPYC, AMD EPYC 9755, Intel Xeon, Intel Xeon 6975P-C).", "search of the defect's forms with the learned potential PET-MAD, 2 runs (251 atoms): 539 to 841 s each on 16 vCPUs (AMD EPYC).", "r²SCAN single point with a search for lower states in our DFT code, 4 runs (250 to 251 atoms): 138 to 403 s each on 16 vCPUs (AMD EPYC, Intel Xeon).", "r²SCAN rough single points on the proposed forms in our DFT code, 8 runs (251 atoms): 100 to 285 s each on 16 vCPUs (AMD EPYC, Intel Xeon).", "relaxations with a learned potential, and not DFT, 7 runs (251 atoms): 10 to 21 s each on one shared H100.", "r²SCAN relaxation in our DFT code, 2 runs (250 to 251 atoms): 17 to 22 s each on one H100.", "r²SCAN single point with a search for lower states in our DFT code, 3 runs (251 atoms): 15 to 17 s each on one H100.", "HSE06 relaxation in our DFT code (250 atoms): 357 s on 16 vCPUs (AMD EPYC).", "HSE06 single point with a search for lower states in our DFT code (250 atoms): 613 s on 32 vCPUs (AMD EPYC).", "HSE06 relaxation in our DFT code, 14 runs (251 to 501 atoms): 19 to 94 s each on one H100.", "HSE06 single point with a search for lower states in our DFT code, 9 runs (251 atoms): 39 to 154 s each on one H100.", "HISS single point with a search for lower states in our DFT code, 5 runs (251 atoms): 53 to 58 s each on one H100.", "HISS single point with a search for lower states in our DFT code (250 atoms): 638 s on 32 vCPUs (AMD EPYC).", "TASK single point with a search for lower states in our DFT code, 5 runs (251 atoms): 13 to 17 s each on one H100.", "TASK single point with a search for lower states in our DFT code (250 atoms): 159 s on 16 vCPUs (AMD EPYC)."]}